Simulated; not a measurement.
{"material": "amorphous Ti₀.₇Ga₀.₃O₁.₈₅ on Ge", "family": "amorphous insulators on silicon, germanium and other cubic channels", "design": {"channel": "Ge", "host": "Ti", "guest": "Ga", "share": 0.3, "nitrogen": 0}, "what": "one periodic stack of amorphous Ti₀.₇Ga₀.₃O₁.₈₅ and Ge(001), with two interfaces", "formula": "Ga14Ti33Ge88O103", "method": "A stack is periodic, with two abrupt interfaces on Ge(001), and has no native oxide, interlayer, hydrogen or fixed charge. The insulator has just enough extra anions to take the electrons of the faces' cut bonds. The insulator was melted and quenched between the faces by the learned potential PET-MAD, with every mass set to 25 u, under restraints that keep the channel whole, its back bonds free of anions, the anions apart and the film unpolarised. Then r²SCAN relaxed it for up to about eight steps at one k-point, with the channel's inner planes held, and lined up the two sides by the potentials at their atoms. The insulator's edges are medians over 6 cells of the glass alone, which PET-MAD quenched and r²SCAN relaxed. They are from PBE0 with 1/ε∞ of exact exchange, in one snapshot of PET-MAD's zero-point and 300 K vibrations. The channel's edges are HSE06's at r²SCAN's lattice, with the valence edge raised as spin–orbit coupling raises r²SCAN's. The code is our DFT code, but for the channel's lattice and spin–orbit shift and the glass's ε∞, which are VASP's.", "check_against_measurements": {"summary": "This method failed its check, against internal photoemission from one group on 12 channels and photoemission from seven groups on silicon. Between channels, a change in the insulator's conduction edge over the channel's valence edge was 0.68 eV off (root mean square), where 0.5 was allowed and predicting no change gives 0.70. A change of insulator was 0.69 eV off for electrons, against 0.64, and 0.87 for holes, against 0.92. Without silica, both were about twice as far off as predicting no change. Against internal photoemission, the conduction edges of insulators other than silica lay 0.5 eV too low on silicon, on average, and 0.5 eV too high on germanium. Barriers for holes were 0.7 eV too high on average, and Al₂O₃'s and HfO₂'s on silicon 0.9 to 2.3 eV too high. Nine of the alloy channels weren't compared, SiGe among them. The channel's gap, which the barrier for electrons subtracts, is unchecked, as are the density, the permittivity and the bonds.", "properties": {}}, "caveats": ["The potential feels no long-range field, and it sets where the ions near the interface end up, and so the interface's dipole. Melting eight pairs again in r²SCAN moved their mean barriers by up to 0.7 eV, and the standard errors leave that out.", "A stack has a gap if r²SCAN gives it over 0.3 eV at its one k-point. The others are averaged in, and the mean is unsound if they are the majority.", "By our own rule, a cell is partly crystallised if its cations' strongest Bragg peak is over half a perfect crystal's. Glassy ones have 0.15 to 0.4 of it, and some lie between.", "The hybrid's gaps of these glasses can miss those of real films by about 2 eV either way. Silica's is 9.9 eV against a measured 8.9 (Afanas'ev and Stesmans, 2000)."], "this_stack": {"electron_barrier_ev": 1.163, "hole_barrier_ev": 3.239, "r2scan_gap_at_one_k_point_ev": 0.829}, "mean_of_all_stacks": {"electron_barrier_ev": 1.194, "hole_barrier_ev": 3.208, "percent_with_a_gap": 100.0}, "partly_crystallised": false, "strongest_bragg_peak_of_the_cations": 0.217, "mean_atom_of_the_channel_faces": {"bonds_to_insulator_anions": 2.0, "bonds_to_insulator_cations": 0.0, "bonds_along_the_face": 0.0, "share_with_under_four_bonds": 0.0}, "largest_force_left_ev_angstrom": 0.369, "quench_ps": 14.7, "structure_from_learned_potential": {"lattice_angstrom": [[11.361, 0.0, 0.0], [0.0, 11.361, 0.0], [0.0, 0.0, 31.974]], "sites_fractional": [["Ge", 0.015, 0.0235, 0.4445], ["Ge", 0.2284, 0.2341, 0.4522], ["Ge", 0.9791, 0.4941, 0.4507], ["Ge", 0.2753, 0.7584, 0.4443], ["Ge", 0.4664, 0.9788, 0.4409], ["Ge", 0.7745, 0.2839, 0.4389], ["Ge", 0.5299, 0.5222, 0.4424], ["Ge", 0.7222, 0.7483, 0.4483], ["Ge", 0.1247, 0.3833, 0.4061], ["Ge", 0.3658, 0.1321, 0.4014], ["Ge", 0.1268, 0.8737, 0.4035], ["Ge", 0.3834, 0.6263, 0.3988], ["Ge", 0.631, 0.3854, 0.3959], ["Ge", 0.879, 0.1317, 0.3991], ["Ge", 0.6199, 0.8797, 0.3993], ["Ge", 0.8736, 0.6362, 0.4048], ["Ge", 0.0066, 0.2563, 0.3566], ["Ge", 0.247, 0.0007, 0.3567], ["Ge", 0.0011, 0.7525, 0.3581], ["Ge", 0.2515, 0.4999, 0.358], ["Ge", 0.5004, 0.2517, 0.357], ["Ge", 0.7514, 0.0033, 0.3568], ["Ge", 0.5026, 0.7515, 0.3542], ["Ge", 0.7576, 0.5102, 0.3551], ["Ge", 0.125, 0.125, 0.3109], ["Ge", 0.375, 0.375, 0.3109], ["Ge", 0.125, 0.625, 0.3109], ["Ge", 0.375, 0.875, 0.3109], ["Ge", 0.625, 0.125, 0.3109], ["Ge", 0.875, 0.375, 0.3109], ["Ge", 0.625, 0.625, 0.3109], ["Ge", 0.875, 0.875, 0.3109], ["Ge", 0.0, 0.0, 0.2665], ["Ge", 0.25, 0.25, 0.2665], ["Ge", 0.0, 0.5, 0.2665], ["Ge", 0.25, 0.75, 0.2665], ["Ge", 0.5, 0.0, 0.2665], ["Ge", 0.75, 0.25, 0.2665], ["Ge", 0.5, 0.5, 0.2665], ["Ge", 0.75, 0.75, 0.2665], ["Ge", 0.125, 0.375, 0.2221], ["Ge", 0.375, 0.125, 0.2221], ["Ge", 0.125, 0.875, 0.2221], ["Ge", 0.375, 0.625, 0.2221], ["Ge", 0.625, 0.375, 0.2221], ["Ge", 0.875, 0.125, 0.2221], ["Ge", 0.625, 0.875, 0.2221], ["Ge", 0.875, 0.625, 0.2221], ["Ge", 0.0, 0.25, 0.1777], ["Ge", 0.25, 0.0, 0.1777], ["Ge", 0.0, 0.75, 0.1777], ["Ge", 0.25, 0.5, 0.1777], ["Ge", 0.5, 0.25, 0.1777], ["Ge", 0.75, 0.0, 0.1777], ["Ge", 0.5, 0.75, 0.1777], ["Ge", 0.75, 0.5, 0.1777], ["Ge", 0.125, 0.125, 0.1332], ["Ge", 0.375, 0.375, 0.1332], ["Ge", 0.125, 0.625, 0.1332], ["Ge", 0.375, 0.875, 0.1332], ["Ge", 0.625, 0.125, 0.1332], ["Ge", 0.875, 0.375, 0.1332], ["Ge", 0.625, 0.625, 0.1332], ["Ge", 0.875, 0.875, 0.1332], ["Ge", 0.9986, 0.0028, 0.086], ["Ge", 0.2509, 0.2492, 0.0854], ["Ge", 0.0076, 0.4957, 0.0876], ["Ge", 0.2493, 0.7477, 0.0901], ["Ge", 0.5065, 0.9956, 0.0892], ["Ge", 0.7557, 0.246, 0.0884], ["Ge", 0.5009, 0.4976, 0.0876], ["Ge", 0.7508, 0.7498, 0.0869], ["Ge", 0.1245, 0.371, 0.0376], ["Ge", 0.39, 0.1242, 0.0456], ["Ge", 0.1259, 0.8702, 0.0458], ["Ge", 0.3701, 0.6223, 0.0453], ["Ge", 0.6304, 0.3703, 0.046], ["Ge", 0.8792, 0.1312, 0.0385], ["Ge", 0.6246, 0.8725, 0.0408], ["Ge", 0.8853, 0.6274, 0.0458], ["Ge", 0.9733, 0.2829, 0.9881], ["Ge", 0.2773, 0.9764, 0.0082], ["Ge", 0.0193, 0.7355, 0.9982], ["Ge", 0.2331, 0.5226, 0.996], ["Ge", 0.529, 0.2316, 0.9993], ["Ge", 0.7317, 0.0186, 0.9971], ["Ge", 0.4698, 0.7627, 0.9996], ["Ge", 0.7696, 0.4892, 0.0062], ["Ti", 0.3151, 0.573, 0.5954], ["Ti", 0.2566, 0.1049, 0.706], ["Ti", 0.5134, 0.0206, 0.7266], ["Ga", 0.9857, 0.4894, 0.6863], ["O", 0.6057, 0.4808, 0.9021], ["Ti", 0.5994, 0.1541, 0.516], ["O", 0.3389, 0.1314, 0.8343], ["Ti", 0.744, 0.1167, 0.6771], ["Ti", 0.1933, 0.3218, 0.6549], ["Ti", 0.1999, 0.0922, 0.6044], ["Ti", 0.0464, 0.4795, 0.8501], ["O", 0.2881, 0.1993, 0.9113], ["O", 0.2415, 0.661, 0.4843], ["O", 0.2058, 0.5838, 0.838], ["O", 0.4988, 0.5366, 0.7985], ["O", 0.2052, 0.2748, 0.5964], ["O", 0.6295, 0.6297, 0.462], ["O", 0.7698, 0.2535, 0.6494], ["Ga", 0.6165, 0.896, 0.6452], ["O", 0.1601, 0.6055, 0.5766], ["O", 0.4395, 0.8461, 0.8437], ["O", 0.2437, 0.9477, 0.8057], ["O", 0.092, 0.3697, 0.7021], ["O", 0.1172, 0.6209, 0.9823], ["O", 0.0747, 0.8031, 0.5292], ["O", 0.8671, 0.8967, 0.5737], ["Ti", 0.0911, 0.6526, 0.6319], ["Ga", 0.5194, 0.3466, 0.9059], ["O", 0.4644, 0.5799, 0.6277], ["Ti", 0.4274, 0.4399, 0.7623], ["Ga", 0.9803, 0.2173, 0.8849], ["Ga", 0.9922, 0.7577, 0.7359], ["Ti", 0.89, 0.8765, 0.6482], ["Ti", 0.8259, 0.3626, 0.8008], ["Ti", 0.099, 0.3515, 0.7614], ["O", 0.1189, 0.1465, 0.8611], ["O", 0.4065, 0.0542, 0.6793], ["Ti", 0.6952, 0.4899, 0.7131], ["O", 0.6912, 0.729, 0.8949], ["O", 0.5534, 0.08, 0.7812], ["O", 0.881, 0.7613, 0.782], ["Ga", 0.5434, 0.4469, 0.54], ["O", 0.5926, 0.5982, 0.5551], ["O", 0.0299, 0.019, 0.924], ["Ga", 0.9126, 0.8805, 0.8213], ["Ti", 0.2707, 0.268, 0.863], ["O", 0.0608, 0.498, 0.7873], ["O", 0.6185, 0.2289, 0.8886], ["O", 0.7777, 0.9264, 0.8551], ["O", 0.1095, 0.1185, 0.7417], ["O", 0.7905, 0.9533, 0.9517], ["O", 0.2526, 0.9411, 0.6192], ["O", 0.4729, 0.2979, 0.78], ["Ga", 0.9625, 0.0379, 0.7387], ["O", 0.9363, 0.3491, 0.8526], ["O", 0.9464, 0.986, 0.4919], ["O", 0.9893, 0.8438, 0.8702], ["Ti", 0.6986, 0.1261, 0.8607], ["O", 0.5249, 0.8754, 0.913], ["O", 0.6681, 0.3732, 0.5676], ["O", 0.5715, 0.0193, 0.8528], ["O", 0.5159, 0.051, 0.4858], ["O", 0.2773, 0.9382, 0.901], ["O", 0.7366, 0.8219, 0.4967], ["Ti", 0.3134, 0.8433, 0.6557], ["Ti", 0.4682, 0.6838, 0.8185], ["O", 0.4758, 0.6857, 0.9511], ["O", 0.6611, 0.4806, 0.6545], ["O", 0.2671, 0.2644, 0.5051], ["O", 0.5119, 0.3001, 0.6354], ["O", 0.6283, 0.124, 0.9781], ["O", 0.009, 0.7822, 0.6239], ["O", 0.8464, 0.4635, 0.7072], ["Ga", 0.4529, 0.4424, 0.6587], ["O", 0.4381, 0.9091, 0.7629], ["O", 0.32, 0.1038, 0.7567], ["O", 0.2318, 0.7024, 0.9058], ["O", 0.6323, 0.9496, 0.7033], ["O", 0.1251, 0.1215, 0.4628], ["O", 0.2675, 0.4712, 0.7568], ["Ti", 0.1998, 0.6028, 0.7834], ["O", 0.4913, 0.2546, 0.5402], ["O", 0.6199, 0.8357, 0.5843], ["O", 0.6888, 0.0518, 0.5456], ["O", 0.9846, 0.7885, 0.9476], ["O", 0.8774, 0.3795, 0.463], ["O", 0.2921, 0.4986, 0.9452], ["Ti", 0.5284, 0.6936, 0.5906], ["O", 0.2914, 0.4492, 0.6451], ["O", 0.3619, 0.8663, 0.9795], ["O", 0.0922, 0.0465, 0.5671], ["O", 0.2502, 0.9014, 0.7064], ["Ga", 0.7519, 0.6569, 0.7897], ["O", 0.7002, 0.5909, 0.9727], ["O", 0.0384, 0.4979, 0.6332], ["O", 0.6917, 0.6282, 0.7379], ["O", 0.028, 0.2554, 0.9382], ["Ti", 0.9003, 0.9509, 0.9096], ["O", 0.9592, 0.8945, 0.7068], ["O", 0.1663, 0.4045, 0.8785], ["O", 0.7543, 0.8063, 0.6519], ["O", 0.6263, 0.7397, 0.8165], ["O", 0.132, 0.7474, 0.7656], ["Ti", 0.6148, 0.6187, 0.926], ["O", 0.4728, 0.3161, 0.9592], ["O", 0.0153, 0.5484, 0.4997], ["Ti", 0.1911, 0.0651, 0.9156], ["Ti", 0.1808, 0.0946, 0.7988], ["Ga", 0.1213, 0.6518, 0.5215], ["Ga", 0.0708, 0.7305, 0.9022], ["O", 0.5029, 0.4604, 0.7127], ["Ti", 0.7253, 0.8986, 0.5469], ["Ti", 0.3356, 0.281, 0.5555], ["O", 0.0024, 0.5939, 0.8819], ["O", 0.9927, 0.9974, 0.794], ["Ti", 0.3813, 0.8132, 0.9034], ["O", 0.3862, 0.3884, 0.8729], ["O", 0.3429, 0.7, 0.7796], ["Ti", 0.6234, 0.853, 0.8664], ["O", 0.186, 0.2745, 0.8004], ["O", 0.4255, 0.6415, 0.873], ["O", 0.9479, 0.3072, 0.7701], ["O", 0.8519, 0.0284, 0.6476], ["O", 0.6991, 0.3724, 0.7584], ["O", 0.6974, 0.228, 0.4816], ["Ti", 0.6703, 0.3512, 0.6224], ["O", 0.4932, 0.4407, 0.4861], ["O", 0.6146, 0.0594, 0.6327], ["Ti", 0.6121, 0.2315, 0.7662], ["O", 0.8523, 0.1149, 0.8863], ["O", 0.2992, 0.2609, 0.6913], ["O", 0.3807, 0.6968, 0.569], ["O", 0.8301, 0.1166, 0.725], ["O", 0.5976, 0.1767, 0.7127], ["O", 0.4714, 0.8191, 0.6471], ["O", 0.8148, 0.518, 0.8103], ["O", 0.3732, 0.8701, 0.4632], ["O", 0.3773, 0.4423, 0.564], ["Ti", 0.2908, 0.5376, 0.8909], ["Ga", 0.4738, 0.1371, 0.6336], ["Ti", 0.002, 0.9321, 0.5421], ["O", 0.7308, 0.2195, 0.8137], ["Ti", 0.4327, 0.0068, 0.8152], ["O", 0.3637, 0.1318, 0.5905], ["O", 0.206, 0.066, 0.9722], ["O", 0.0264, 0.6464, 0.6957], ["Ga", 0.2778, 0.8469, 0.7608], ["O", 0.1476, 0.1379, 0.6564], ["O", 0.2469, 0.6933, 0.6452], ["O", 0.8608, 0.3901, 0.9775]]}, "structure_after_r2scan": {"lattice_angstrom": [[11.361, 0.0, 0.0], [0.0, 11.361, 0.0], [0.0, 0.0, 31.974]], "sites_fractional": [["Ge", 0.0146, 0.019, 0.4418], ["Ge", 0.2235, 0.228, 0.4479], ["Ge", 0.9737, 0.4895, 0.4485], ["Ge", 0.2705, 0.7555, 0.4427], ["Ge", 0.4641, 0.9714, 0.4398], ["Ge", 0.7713, 0.2805, 0.4368], ["Ge", 0.5279, 0.5171, 0.4404], ["Ge", 0.7191, 0.7416, 0.4455], ["Ge", 0.1216, 0.381, 0.4053], ["Ge", 0.3665, 0.1274, 0.4011], ["Ge", 0.1252, 0.871, 0.402], ["Ge", 0.3797, 0.623, 0.3987], ["Ge", 0.6293, 0.3823, 0.3944], ["Ge", 0.8759, 0.1276, 0.3987], ["Ge", 0.6174, 0.8755, 0.3985], ["Ge", 0.8718, 0.6329, 0.4037], ["Ge", 0.004, 0.2537, 0.356], ["Ge", 0.2465, 0.9989, 0.3557], ["Ge", 0.9991, 0.7502, 0.3566], ["Ge", 0.2492, 0.4978, 0.3569], ["Ge", 0.4987, 0.249, 0.3558], ["Ge", 0.7489, 0.0003, 0.3557], ["Ge", 0.4997, 0.7478, 0.3536], ["Ge", 0.7557, 0.5085, 0.354], ["Ge", 0.125, 0.125, 0.3109], ["Ge", 0.375, 0.375, 0.3109], ["Ge", 0.125, 0.625, 0.3109], ["Ge", 0.375, 0.875, 0.3109], ["Ge", 0.625, 0.125, 0.3109], ["Ge", 0.875, 0.375, 0.3109], ["Ge", 0.625, 0.625, 0.3109], ["Ge", 0.875, 0.875, 0.3109], ["Ge", 0.0, 0.0, 0.2665], ["Ge", 0.25, 0.25, 0.2665], ["Ge", 0.0, 0.5, 0.2665], ["Ge", 0.25, 0.75, 0.2665], ["Ge", 0.5, 0.0, 0.2665], ["Ge", 0.75, 0.25, 0.2665], ["Ge", 0.5, 0.5, 0.2665], ["Ge", 0.75, 0.75, 0.2665], ["Ge", 0.125, 0.375, 0.2221], ["Ge", 0.375, 0.125, 0.2221], ["Ge", 0.125, 0.875, 0.2221], ["Ge", 0.375, 0.625, 0.2221], ["Ge", 0.625, 0.375, 0.2221], ["Ge", 0.875, 0.125, 0.2221], ["Ge", 0.625, 0.875, 0.2221], ["Ge", 0.875, 0.625, 0.2221], ["Ge", 0.0, 0.25, 0.1777], ["Ge", 0.25, 0.0, 0.1777], ["Ge", 0.0, 0.75, 0.1777], ["Ge", 0.25, 0.5, 0.1777], ["Ge", 0.5, 0.25, 0.1777], ["Ge", 0.75, 0.0, 0.1777], ["Ge", 0.5, 0.75, 0.1777], ["Ge", 0.75, 0.5, 0.1777], ["Ge", 0.125, 0.125, 0.1332], ["Ge", 0.375, 0.375, 0.1332], ["Ge", 0.125, 0.625, 0.1332], ["Ge", 0.375, 0.875, 0.1332], ["Ge", 0.625, 0.125, 0.1332], ["Ge", 0.875, 0.375, 0.1332], ["Ge", 0.625, 0.625, 0.1332], ["Ge", 0.875, 0.875, 0.1332], ["Ge", 0.9982, 0.0026, 0.0869], ["Ge", 0.2501, 0.2488, 0.0861], ["Ge", 0.0076, 0.4965, 0.0883], ["Ge", 0.2492, 0.7464, 0.0904], ["Ge", 0.5045, 0.9954, 0.0893], ["Ge", 0.7545, 0.2453, 0.0892], ["Ge", 0.4998, 0.4978, 0.0883], ["Ge", 0.7483, 0.7512, 0.0877], ["Ge", 0.1228, 0.3704, 0.0381], ["Ge", 0.3852, 0.1217, 0.0453], ["Ge", 0.1253, 0.8701, 0.0464], ["Ge", 0.3686, 0.6212, 0.0446], ["Ge", 0.6261, 0.3671, 0.0468], ["Ge", 0.8758, 0.1281, 0.0393], ["Ge", 0.6216, 0.872, 0.0404], ["Ge", 0.8806, 0.6259, 0.0471], ["Ge", 0.9678, 0.281, 0.9918], ["Ge", 0.2708, 0.9776, 0.0069], ["Ge", 0.0182, 0.7324, 0.001], ["Ge", 0.2287, 0.5216, 0.9968], ["Ge", 0.5268, 0.2262, 0.0008], ["Ge", 0.7291, 0.0169, 0.9978], ["Ge", 0.4646, 0.7651, 0.0002], ["Ge", 0.7668, 0.4848, 0.0089], ["Ti", 0.3073, 0.5648, 0.5895], ["Ti", 0.2292, 0.1073, 0.6884], ["Ti", 0.4889, 0.0298, 0.7252], ["Ga", 0.976, 0.4762, 0.689], ["O", 0.5907, 0.4665, 0.908], ["Ti", 0.6016, 0.1431, 0.5139], ["O", 0.3334, 0.1231, 0.8282], ["Ti", 0.7252, 0.1081, 0.6765], ["Ti", 0.1647, 0.3392, 0.6453], ["Ti", 0.1705, 0.1133, 0.5995], ["Ti", 0.0285, 0.4745, 0.8563], ["O", 0.2923, 0.1833, 0.9084], ["O", 0.2324, 0.657, 0.4822], ["O", 0.1858, 0.5991, 0.846], ["O", 0.5001, 0.5403, 0.7975], ["O", 0.1933, 0.2868, 0.5894], ["O", 0.6264, 0.6245, 0.4605], ["O", 0.7515, 0.2453, 0.6481], ["Ga", 0.5953, 0.9027, 0.6402], ["O", 0.1468, 0.5868, 0.575], ["O", 0.4158, 0.8398, 0.8458], ["O", 0.2319, 0.9451, 0.8002], ["O", 0.0879, 0.3704, 0.7078], ["O", 0.1156, 0.6224, 0.9825], ["O", 0.0751, 0.7959, 0.5332], ["O", 0.8581, 0.8817, 0.573], ["Ti", 0.0816, 0.6382, 0.631], ["Ga", 0.4951, 0.3385, 0.9087], ["O", 0.4475, 0.5903, 0.624], ["Ti", 0.4126, 0.4544, 0.7626], ["Ga", 0.958, 0.2128, 0.8894], ["Ga", 0.9792, 0.7446, 0.7346], ["Ti", 0.8638, 0.861, 0.6437], ["Ti", 0.8112, 0.363, 0.8025], ["Ti", 0.0881, 0.3625, 0.765], ["O", 0.107, 0.163, 0.8687], ["O", 0.394, 0.054, 0.6742], ["Ti", 0.6776, 0.4896, 0.7115], ["O", 0.6908, 0.7072, 0.8974], ["O", 0.5332, 0.0899, 0.78], ["O", 0.8732, 0.7463, 0.7822], ["Ga", 0.5451, 0.459, 0.5376], ["O", 0.589, 0.6072, 0.5542], ["O", 0.0076, 0.0167, 0.9162], ["Ga", 0.9164, 0.8622, 0.8227], ["Ti", 0.2539, 0.2493, 0.8612], ["O", 0.0449, 0.5036, 0.7948], ["O", 0.5719, 0.2172, 0.8844], ["O", 0.7947, 0.9005, 0.864], ["O", 0.1016, 0.0817, 0.7301], ["O", 0.7899, 0.9444, 0.9537], ["O", 0.2115, 0.9843, 0.6365], ["O", 0.4531, 0.3082, 0.777], ["Ga", 0.9462, 0.0162, 0.7357], ["O", 0.9209, 0.3477, 0.8546], ["O", 0.9461, 0.969, 0.4884], ["O", 0.0006, 0.8172, 0.8692], ["Ti", 0.6772, 0.1342, 0.8593], ["O", 0.5279, 0.8694, 0.9119], ["O", 0.6557, 0.373, 0.5668], ["O", 0.5841, 0.9969, 0.8466], ["O", 0.5232, 0.0328, 0.4858], ["O", 0.2673, 0.942, 0.9024], ["O", 0.7366, 0.815, 0.4943], ["Ti", 0.2954, 0.8489, 0.6526], ["Ti", 0.4604, 0.6807, 0.8229], ["O", 0.4724, 0.6853, 0.9523], ["O", 0.6274, 0.4703, 0.6532], ["O", 0.2693, 0.2632, 0.5002], ["O", 0.4902, 0.2972, 0.6317], ["O", 0.6284, 0.1238, 0.9779], ["O", 0.9834, 0.7515, 0.623], ["O", 0.8246, 0.4654, 0.6968], ["Ga", 0.4459, 0.4494, 0.6555], ["O", 0.4354, 0.9091, 0.765], ["O", 0.3139, 0.1002, 0.7421], ["O", 0.2407, 0.7071, 0.911], ["O", 0.6082, 0.9594, 0.698], ["O", 0.1209, 0.1179, 0.4621], ["O", 0.2478, 0.4717, 0.7651], ["Ti", 0.1805, 0.6068, 0.7906], ["O", 0.487, 0.2305, 0.541], ["O", 0.6009, 0.8451, 0.5785], ["O", 0.7062, 0.0504, 0.5414], ["O", 0.987, 0.786, 0.9487], ["O", 0.8726, 0.3754, 0.4616], ["O", 0.2803, 0.4898, 0.9452], ["Ti", 0.5087, 0.703, 0.5858], ["O", 0.284, 0.4546, 0.6408], ["O", 0.3597, 0.8705, 0.9774], ["O", 0.0758, 0.0431, 0.5635], ["O", 0.2658, 0.8566, 0.7063], ["Ga", 0.7366, 0.6541, 0.7899], ["O", 0.6927, 0.5862, 0.9764], ["O", 0.0462, 0.466, 0.6367], ["O", 0.6804, 0.6266, 0.7374], ["O", 0.0177, 0.2471, 0.9416], ["Ti", 0.9025, 0.9068, 0.9148], ["O", 0.9381, 0.8741, 0.7028], ["O", 0.159, 0.3971, 0.8744], ["O", 0.7242, 0.7989, 0.6476], ["O", 0.6202, 0.7403, 0.8195], ["O", 0.1174, 0.7418, 0.7663], ["Ti", 0.6067, 0.6065, 0.9298], ["O", 0.4556, 0.3059, 0.9623], ["O", 0.0052, 0.547, 0.4976], ["Ti", 0.1743, 0.0663, 0.9164], ["Ti", 0.2003, 0.091, 0.7807], ["Ga", 0.1138, 0.6448, 0.5199], ["Ga", 0.0805, 0.7148, 0.9042], ["O", 0.4785, 0.4722, 0.7114], ["Ti", 0.7189, 0.8934, 0.5434], ["Ti", 0.3368, 0.2762, 0.5502], ["O", 0.9989, 0.5763, 0.8957], ["O", 0.9651, 0.9827, 0.7909], ["Ti", 0.3697, 0.8189, 0.9066], ["O", 0.3706, 0.3832, 0.8729], ["O", 0.3322, 0.6904, 0.7837], ["Ti", 0.6367, 0.8397, 0.8709], ["O", 0.1674, 0.2542, 0.7955], ["O", 0.4206, 0.6232, 0.8732], ["O", 0.932, 0.3206, 0.7695], ["O", 0.827, 0.0124, 0.6454], ["O", 0.6866, 0.376, 0.7554], ["O", 0.6867, 0.2278, 0.4789], ["Ti", 0.6504, 0.3406, 0.621], ["O", 0.4954, 0.4348, 0.4849], ["O", 0.5971, 0.0633, 0.6262], ["Ti", 0.5924, 0.2393, 0.7645], ["O", 0.8158, 0.1398, 0.8854], ["O", 0.2763, 0.2563, 0.6807], ["O", 0.3655, 0.6912, 0.5614], ["O", 0.8201, 0.1055, 0.7213], ["O", 0.5824, 0.1797, 0.7113], ["O", 0.4489, 0.828, 0.6376], ["O", 0.7943, 0.5164, 0.8124], ["O", 0.3681, 0.866, 0.4625], ["O", 0.3799, 0.4386, 0.5602], ["Ti", 0.2848, 0.5221, 0.8904], ["Ga", 0.4541, 0.1355, 0.6277], ["Ti", 0.9912, 0.9214, 0.5399], ["O", 0.7081, 0.2287, 0.8118], ["Ti", 0.4348, 0.9946, 0.8172], ["O", 0.3367, 0.127, 0.5868], ["O", 0.1833, 0.0615, 0.9728], ["O", 0.0209, 0.6317, 0.6951], ["Ga", 0.2779, 0.8331, 0.7622], ["O", 0.1034, 0.1745, 0.6483], ["O", 0.2269, 0.7055, 0.6381], ["O", 0.8578, 0.3885, 0.9794]]}, "definitions": "The barrier for holes is the channel's valence edge less the insulator's, and that for electrons is the insulator's conduction edge less the channel's. By our own rule, the glass's valence edge passes over one filled level for every 20 anions, which in oxides usually puts it 0.2 to 0.7 eV under the highest, and with nitrogen can put it further. Its conduction edge passes over up to as many empty levels that are spread over fewer than ten atoms.", "run_times": ["r²SCAN and HSE06 on the channel's crystal in our DFT code (8 atoms): 44 s on 16 vCPUs (Intel Xeon).", "melt, quench and vibrations of the glass with PET-MAD, 6 runs (114 atoms): 1,503 to 3,183 s each on 4 vCPUs (AMD EPYC, Intel Xeon).", "r²SCAN relaxation of the glass in our DFT code, 6 runs (114 atoms): 190 to 636 s each on 16 vCPUs (AMD EPYC).", "levels of the glass in our DFT code, once with HSE06 and twice with dielectric-dependent PBE0, 6 runs (114 atoms): 344 to 808 s each on 16 vCPUs (AMD EPYC).", "melt and quench of the insulator on the channel with PET-MAD, 10 runs (238 atoms): 566 to 1,295 s each on 16 vCPUs (AMD EPYC, Intel Xeon).", "r²SCAN relaxation of the stack in our DFT code, 10 runs (238 atoms): 259 to 863 s each on 16 vCPUs (AMD EPYC, Intel Xeon)."]}